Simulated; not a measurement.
{"series": "Permittivity and gap: perovskite SrMO₃ with 1 Mg for M and 1 W for M in 8 formula units, in the lowest arrangement found, stress-free", "what_changes": "M", "about": "These values are gathered from the members' own records, and the series may have further members that aren't given here. A pair of members is compared in the methods that have both. The methods disagree on it if two put it in opposite orders, each by more than any stated margin, and it's otherwise too close to tell if one is within that margin. Signs are counted likewise. A percentage is null where the mean size is within the margin. Agreement between methods doesn't show that they're right.", "quantities": [{"quantity": "1000 over the mean static permittivity", "methods_and_checks": ["DFT in VASP at 0 K, in small ordered cells, from structures that the learned potential PET-MAD proposed. Each functional has its own relaxations. A ferroelectric cell's permittivity is that of one frozen domain. So a dopant or strain that makes it more polar can lower it here, and yet raise it at room temperature, by bringing the Curie point nearer. No such permittivity has a check against measurements. Of the checks against measurements that bear on such cells, r²SCAN+rVV10 passed 2 and missed 1, as the members' records say. It missed the check of changes with doping and alloying. A doped cell is one arrangement in one shape of cell, either of which can decide the sign of a change."], "members": [{"member": "Hf", "note": "As the cell repeats, its added W and Mg atoms form endless rows of sites under 4 Å apart.", "r²SCAN+rVV10": 28.9, "PBEsol": 26.3, "LDA": 30.1}, {"member": "Zr", "note": "As the cell repeats, its added W and Mg atoms form endless rows of sites under 4 Å apart.", "r²SCAN+rVV10": 23.3, "PBEsol": 21.2, "LDA": 26.1}], "agreement": {"margin": 0.4, "all methods": {"on_each_member's_sign": {"agree": 2, "disagree": 0}, "on_each_pair's_order": {"agree": 1, "disagree": 0}}, "PBEsol against r²SCAN+rVV10": {"on_each_member's_sign": {"agree": 2, "disagree": 0}, "on_each_pair's_order": {"agree": 1, "disagree": 0}, "mean_difference": -2.35, "mean_absolute_difference_as_percent_of_the_mean_size": 9.0, "mean_absolute_difference_in_changes_between_members_as_percent_of_their_mean_size": 8.9}, "LDA against r²SCAN+rVV10": {"on_each_member's_sign": {"agree": 2, "disagree": 0}, "on_each_pair's_order": {"agree": 1, "disagree": 0}, "mean_difference": 2.0, "mean_absolute_difference_as_percent_of_the_mean_size": 7.7, "mean_absolute_difference_in_changes_between_members_as_percent_of_their_mean_size": 28.6}}}, {"quantity": "the permittivity between fields of ±1 MV/cm along the most polarisable axis", "methods_and_checks": ["DFT in VASP at 0 K, in small ordered cells, from structures that the learned potential PET-MAD proposed. Each functional has its own relaxations. For such cells it has no check against measurements. A doped cell is one arrangement in one shape of cell, either of which can decide the sign of a change."], "members": [{"member": "Hf", "note": "As the cell repeats, its added W and Mg atoms form endless rows of sites under 4 Å apart.", "r²SCAN+rVV10": 38.4, "PBEsol": 41.4, "LDA": 36.0}, {"member": "Zr", "note": "As the cell repeats, its added W and Mg atoms form endless rows of sites under 4 Å apart.", "r²SCAN+rVV10": 46.8, "PBEsol": 50.6, "LDA": 40.9}], "agreement": {"margin": 1.2, "all methods": {"on_each_member's_sign": {"agree": 2, "disagree": 0}, "on_each_pair's_order": {"agree": 1, "disagree": 0}}, "PBEsol against r²SCAN+rVV10": {"on_each_member's_sign": {"agree": 2, "disagree": 0}, "on_each_pair's_order": {"agree": 1, "disagree": 0}, "mean_difference": 3.4, "mean_absolute_difference_as_percent_of_the_mean_size": 8.0, "mean_absolute_difference_in_changes_between_members_as_percent_of_their_mean_size": 9.5}, "LDA against r²SCAN+rVV10": {"on_each_member's_sign": {"agree": 2, "disagree": 0}, "on_each_pair's_order": {"agree": 1, "disagree": 0}, "mean_difference": -4.15, "mean_absolute_difference_as_percent_of_the_mean_size": 9.7, "mean_absolute_difference_in_changes_between_members_as_percent_of_their_mean_size": 41.7}}}, {"quantity": "the gap, in eV", "methods_and_checks": ["DFT in VASP at 0 K, in small ordered cells, from structures that the learned potential PET-MAD proposed. Each functional has its own relaxations, but for the hybrids and any G₀W₀, which are on the r²SCAN+rVV10 structures. Of the checks against measurements that bear on such cells, HSE06 passed 1 and missed none, as the members' records say. A doped cell is one arrangement in one shape of cell, either of which can decide the sign of a change."], "members": [{"member": "Hf", "note": "As the cell repeats, its added W and Mg atoms form endless rows of sites under 4 Å apart.", "r²SCAN+rVV10": 2.55, "PBEsol": 2.25, "LDA": 2.19, "HSE06": 3.57, "dielectric-dependent hybrid": 4.09}, {"member": "Zr", "note": "As the cell repeats, its added W and Mg atoms form endless rows of sites under 4 Å apart.", "r²SCAN+rVV10": 2.58, "PBEsol": 2.26, "LDA": 2.22, "HSE06": 3.59, "dielectric-dependent hybrid": 4.05}], "agreement": {"margin": 0.02, "all methods": {"on_each_member's_sign": {"agree": 2, "disagree": 0}, "on_each_pair's_order": {"agree": 0, "disagree": 1}}, "PBEsol against r²SCAN+rVV10": {"on_each_member's_sign": {"agree": 2, "disagree": 0}, "on_each_pair's_order": {"agree": 0, "disagree": 0, "too_close_to_tell": 1}, "mean_difference": -0.31, "mean_absolute_difference_as_percent_of_the_mean_size": 12.1, "mean_absolute_difference_in_changes_between_members_as_percent_of_their_mean_size": 66.7}, "LDA against r²SCAN+rVV10": {"on_each_member's_sign": {"agree": 2, "disagree": 0}, "on_each_pair's_order": {"agree": 1, "disagree": 0}, "mean_difference": -0.36, "mean_absolute_difference_as_percent_of_the_mean_size": 14.0, "mean_absolute_difference_in_changes_between_members_as_percent_of_their_mean_size": 0.0}, "HSE06 against r²SCAN+rVV10": {"on_each_member's_sign": {"agree": 2, "disagree": 0}, "on_each_pair's_order": {"agree": 0, "disagree": 0, "too_close_to_tell": 1}, "mean_difference": 1.01, "mean_absolute_difference_as_percent_of_the_mean_size": 39.6, "mean_absolute_difference_in_changes_between_members_as_percent_of_their_mean_size": 33.3}, "dielectric-dependent hybrid against r²SCAN+rVV10": {"on_each_member's_sign": {"agree": 2, "disagree": 0}, "on_each_pair's_order": {"agree": 0, "disagree": 1}, "mean_difference": 1.5, "mean_absolute_difference_as_percent_of_the_mean_size": 58.7, "mean_absolute_difference_in_changes_between_members_as_percent_of_their_mean_size": 233.3}}}]}